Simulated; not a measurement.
{"formula": "C15H13BrN2", "space_group": "P-1", "property": "refractive index and optical absorption", "method": {"name": "r²SCAN+rVV10 by independent particles, moved to HSE06's gap, without excitons, local fields, phonons or spin–orbit coupling", "program": "dft", "known_error": "In our tests on three crystals of molecules or rare-gas atoms the refractive index was 6 to 9% too high, partly because their relaxed cells are denser than the measured ones."}, "notes": ["Local fields, which are strong in a molecule or a molecular ion, would lower the index most along its bonds, and can halve the birefringence.", "The onsets rest on HSE06's gap, which is too narrow in such crystals, and leave out excitons, which lower a real edge and so take back much of that error, or reverse it. In our two tests, that gap lay 0.3 and 0.4 eV above the measured edge of absorption.", "Coordinates of k are in the reciprocal axes of the conventional cell.", "The remaining notes are on the crystal's structure and ground state.", "In a crystal of molecules, the gap in r²SCAN+rVV10 was typically 35 to 45% narrower than by G₀W₀ in our tests."], "structure": {"cell": {"a": 8.887, "b": 9.065, "c": 9.06, "alpha": 72.43, "beta": 77.03, "gamma": 60.71}, "sites": [["C", "2i", -0.0003, 0.3431, 0.3643], ["C", "2i", 0.0672, 0.8607, 0.1757], ["C", "2i", 0.1009, 0.9299, 0.2747], ["C", "2i", 0.1874, 0.2172, 0.3271], ["C", "2i", 0.1871, 0.6973, 0.1522], ["C", "2i", 0.2522, 0.8357, 0.351], ["C", "2i", 0.2853, 0.8965, 0.4667], ["C", "2i", 0.288, 0.2001, 0.6418], ["C", "2i", 0.2956, 0.0669, 0.5898], ["C", "2i", 0.3283, 0.1595, 0.7932], ["C", "2i", 0.3505, 0.8958, 0.6808], ["C", "2i", 0.3379, 0.6, 0.2274], ["C", "2i", 0.376, -0.0084, 0.8876], ["C", "2i", 0.3908, 0.8578, 0.8323], ["C", "2i", 0.3693, 0.6698, 0.3269], ["H", "2i", 0.0518, 0.0671, 0.8805], ["H", "2i", 0.0358, 0.5359, 0.7242], ["H", "2i", -0.0173, 0.3723, 0.4772], ["H", "2i", 0.0044, 0.056, 0.2952], ["H", "2i", 0.0898, 0.7081, 0.6323], ["H", "2i", 0.2044, 0.1738, 0.2219], ["H", "2i", 0.251, 0.3296, 0.5691], ["H", "2i", 0.2709, 0.2798, 0.3069], ["H", "2i", 0.3211, 0.2598, 0.8402], ["H", "2i", 0.3998, -0.0342, 1.007], ["H", "2i", 0.4283, 0.7292, 0.9066], ["H", "2i", 0.4313, 0.4721, 0.2102], ["H", "2i", 0.4866, 0.5945, 0.386], ["N", "2i", 0.2531, 0.0645, 0.4537], ["N", "2i", 0.3456, 0.7919, 0.6003], ["Br", "2i", 0.1469, 0.6075, 0.0079]], "relaxed_in": "r²SCAN+rVV10", "starting_structure": "a measured one from the Crystallography Open Database"}, "values": {"refractive_index_at_long_wavelengths": 1.87, "electronic_permittivity": 3.48, "refractive_index_at_589_nm": 1.94, "refractive_index_at_589_nm_by_polarisation": {"at 35° from a": 1.61, "at 49° from b": 1.9, "at 28° from c": 2.25}, "birefringence_at_long_wavelengths": 0.532, "birefringence_at_589_nm": 0.638, "abbe_number": 15, "onset_of_direct_absorption_at_1_per_μm_eV": 3.97, "onset_above_band_gap_eV": 0.03, "onset_of_direct_absorption_at_10_per_μm_eV": 4.02, "direct_absorption_at_589_nm_per_μm": 0, "efficiency_of_an_ideal_solar_cell_0.5_μm_thick_by_direct_absorption_percent": 0.0}, "ground_state": {"method": "r²SCAN+rVV10", "program": "dft", "energy_above_hull_meV_per_atom": 206, "magnetic_order": "none"}, "notes_on_the_results": {"notes": ["Every transition is moved up by 0.67 eV, which makes the least direct gap 3.95 eV, as in HSE06. That is also its band gap, to within 0.02 eV.", "The transition across r²SCAN+rVV10's least direct gap, at a point near k = (0.25, 0, 0.5), is weak: its Kane energy 2|p|²/m is 0.05 eV, as a mean over polarisations. The first transition at that point whose mean Kane energy is 1 eV or more lies 0.10 eV higher. But absorption is strong just above that gap, so the transition across the least direct gap doesn't describe the edge.", "Some polarisation reaches 1 per μm at 3.95 eV, and at 4.06 eV all of them do, a spread of 0.11 eV. The first polarisation lies at 20° from c and the last at 31° from a, 84° apart.", "Up to 11 eV, the mean ε₂, smoothed by 0.1 eV, has peaks of 7.5 at 4.2 eV, 5.2 at 6.0 eV, 2.7 at 8.7 eV and 2.1 at 10.4 eV.", "The remaining notes are on the crystal's structure and ground state.", "Its volume ends 7% smaller than in the measured structure from which it began. The calculation leaves out thermal and zero-point expansion."]}, "run_times": {"this_property": ["HSE06 single point with band energies (62 atoms, 8 k-points, bands at 5 k-points): 24 s on 16 vCPUs (AMD EPYC).", "r²SCAN+rVV10 single point with independent-particle optics (62 atoms, 36 k-points, 238 bands, k·p interpolation between the k-points): 47 s on 16 vCPUs (AMD EPYC).", "r²SCAN+rVV10 single point with independent-particle optics (62 atoms, 36 k-points, 1 k-point for the optics, 86 empty bands): 58 s on 16 vCPUs (Intel Xeon).", "Together these used 34 vCPU-minutes."]}}